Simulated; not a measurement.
{"material": "amorphous Al₀.₉Be₀.₁O₁.₂₄N₀.₁₄ on GaN", "family": "amorphous insulators on GaN and silicon carbide", "design": {"channel": "GaN", "host": "Al", "guest": "Be", "share": 0.1, "nitrogen": 0.1}, "what": "one cell of amorphous Al₀.₉Be₀.₁O₁.₂₄N₀.₁₄", "formula": "Al47Be5N7O65", "method": "Quenched from the melt with the learned potential PET-MAD, which also gave the vibrations, and relaxed with its cell in r²SCAN (our DFT code). The gap with vibrations is from one snapshot, so its difference from the gap at rest is noisy. A gap is at Γ. It passes over one filled level for every 20 anions, and up to as many empty ones that are spread over fewer than ten atoms. The optical permittivity is from r²SCAN in VASP.", "check_against_measurements": {"summary": "Barriers for holes were compared with 18 photoemission values from three groups, mostly of simple oxides on GaN. A change of insulator within one group's values was 0.63 eV off, against 1.03 eV for predicting no change, but among the metal oxides alone it was hardly better than predicting no change. Barriers for electrons failed the same check (1.6 eV off, no better than no change), and oxynitrides, the interface's own dipole and the other properties are unchecked.", "properties": {"barrier for holes": {"bar": "missed, with an error in a change of 0.63 eV, where 0.5 was allowed and predicting no change gives 1.03", "least_change_taken_as_resolved": "0.65 eV"}}, "failed": {"barrier for electrons": "an error in a change of 1.63 eV, against a bar of 0.50 and 1.60 for predicting no change"}}, "known_limit": "Against 12 measured cases on GaN and SiC, ten of this method's conduction edges were within about 0.8 eV, as often high as low. MgO's was about 3 eV too low, and that of an oxide of Al and Ti 1.5 eV too high. So a change in the barrier for electrons between insulators was no better than predicting none.", "caveats": ["By our own rule, a cell is partly crystallised if its cations' strongest Bragg peak is over half a perfect crystal's. Glassy ones have 0.15 to 0.4 of it, and some lie between.", "The hybrid's gaps of these glasses can miss those of real films by about 2 eV either way. Silica's is 9.9 eV against a measured 8.9 (Afanas'ev and Stesmans, 2000), and MgO's barriers on GaN are 2.3 eV for holes and 0.1 for electrons, against a measured 1.2 and 2.8 (Supardan and colleagues, 2019)."], "quench_ps": 13.8, "partly_crystallised": false, "gap_ev": {"r2scan": 4.062, "hse06": 5.135, "dielectric_dependent_pbe0": 6.968, "dielectric_dependent_pbe0_with_vibrations": 6.796}, "cations": {"Al": {"anions_around": 4.34, "median_bond_angstrom": 1.806}, "Be": {"anions_around": 3.4, "median_bond_angstrom": 1.586}}, "largest_force_left_ev_angstrom": 0.038, "structure_from_learned_potential": {"lattice_angstrom": [[11.268, 0.0, 0.0], [0.0, 11.268, 0.0], [0.0, 0.0, 11.268]], "sites_fractional": [["O", 0.7105, 0.3303, 0.2281], ["Be", 0.3615, 0.1071, 0.6004], ["N", 0.0112, 0.1189, 0.4369], ["Al", 0.1225, 0.0064, 0.9437], ["Al", 0.5054, 0.1352, 0.0797], ["Al", 0.1848, 0.0117, 0.6846], ["Al", 0.0433, 0.4396, 0.6365], ["O", 0.9335, 0.4655, 0.0874], ["O", 0.4108, 0.0752, 0.4803], ["O", 0.0133, 0.9223, 0.2569], ["Al", 0.4504, 0.7649, 0.8843], ["Al", 0.559, 0.1238, 0.4689], ["Al", 0.8321, 0.2366, 0.1972], ["Al", 0.3656, 0.8186, 0.1366], ["O", 0.9694, 0.3847, 0.5054], ["O", 0.5516, 0.3185, 0.814], ["Al", 0.7924, 0.8257, 0.5526], ["O", 0.7128, 0.7043, 0.6528], ["Al", 0.7728, 0.5363, 0.626], ["O", 0.7639, 0.579, 0.2418], ["O", 0.232, 0.999, 0.8325], ["Al", 0.0461, 0.208, 0.0235], ["Al", 0.697, 0.3895, 0.8208], ["Be", 0.7314, 0.0576, 0.7063], ["Al", 0.5427, 0.1607, 0.8008], ["Al", 0.9161, 0.8232, 0.9737], ["Al", 0.9097, 0.0022, 0.3419], ["Al", 0.9426, 0.0485, 0.5691], ["O", 0.4371, 0.8601, 0.751], ["O", 0.9327, 0.7682, 0.6021], ["O", 0.7731, 0.2677, 0.449], ["O", 0.8333, 0.5736, 0.4768], ["Al", 0.6619, 0.3539, 0.3742], ["O", 0.5559, 0.6809, 0.3081], ["O", 0.1231, 0.5285, 0.5237], ["O", 0.0144, 0.54, 0.2832], ["O", 0.3908, 0.446, 0.9745], ["Al", 0.1759, 0.1196, 0.4363], ["O", 0.622, 0.4931, 0.4482], ["N", 0.3519, 0.6467, 0.8589], ["N", 0.5806, 0.0033, 0.3545], ["O", 0.3958, 0.8765, 0.9845], ["Al", 0.9823, 0.5305, 0.4361], ["Al", 0.4014, 0.0147, 0.3251], ["Al", 0.9477, 0.2134, 0.7786], ["Al", 0.6952, 0.0086, 0.2407], ["O", 0.7036, 0.773, 0.4344], ["Al", 0.7662, 0.0832, 0.982], ["O", 0.7086, 0.9249, 0.6616], ["O", 0.0431, 0.964, 0.6513], ["O", 0.626, 0.1474, 0.6152], ["O", 0.2109, 0.8148, 0.1741], ["O", 0.7103, 0.3873, 0.6459], ["O", 0.4093, 0.4416, 0.6538], ["O", 0.5018, 0.8145, 0.5408], ["Al", 0.8802, 0.365, 0.9749], ["O", 0.1221, 0.2962, 0.1407], ["Al", 0.726, 0.6861, 0.8137], ["Al", 0.4091, 0.3942, 0.82], ["Al", 0.3246, 0.5848, 0.0042], ["O", 0.812, 0.1097, 0.28], ["O", 0.5332, 0.2854, 0.0705], ["O", 0.9273, 0.5371, 0.6909], ["O", 0.6499, 0.0687, 0.0995], ["O", 0.2416, 0.8882, 0.608], ["O", 0.2247, 0.1282, 0.5903], ["Al", 0.0331, 0.408, 0.1959], ["O", 0.4142, 0.6723, 0.108], ["O", 0.798, 0.8943, 0.2447], ["O", 0.4675, 0.0986, 0.9326], ["O", 0.8591, 0.9507, 0.4809], ["O", 0.4219, 0.8651, 0.2747], ["O", 0.7083, 0.5398, 0.7898], ["Al", 0.1563, 0.3502, 0.8203], ["O", 0.1757, 0.6096, 0.037], ["O", 0.6039, 0.7692, 0.8484], ["O", 0.0736, 0.8594, 0.9656], ["Al", 0.3657, 0.8028, 0.6122], ["Al", 0.5582, 0.8263, 0.3805], ["O", 0.2941, 0.2927, 0.8256], ["O", 0.9415, 0.3122, 0.2789], ["Al", 0.3867, 0.9915, 0.8529], ["O", 0.3576, 0.456, 0.437], ["O", 0.1092, 0.7268, 0.7278], ["N", 0.5192, 0.284, 0.4205], ["O", 0.2444, 0.2293, 0.348], ["Be", 0.9126, 0.8425, 0.202], ["Al", 0.961, 0.6847, 0.729], ["Al", 0.6376, 0.3965, 0.1078], ["O", 0.8348, 0.9482, 0.9758], ["Al", 0.371, 0.3265, 0.344], ["Al", 0.1099, 0.7418, 0.0758], ["Al", 0.2325, 0.6368, 0.7588], ["Al", 0.698, 0.6245, 0.3738], ["O", 0.309, 0.6584, 0.6161], ["N", 0.8742, 0.2084, 0.0456], ["O", 0.7249, 0.4154, 0.983], ["Al", 0.4961, 0.4212, 0.5198], ["Al", 0.151, 0.8722, 0.3128], ["O", 0.0601, 0.2983, 0.7049], ["O", 0.1717, 0.49, 0.7396], ["Al", 0.0891, 0.818, 0.5837], ["O", 0.3447, 0.3382, 0.1902], ["N", 0.8552, 0.1398, 0.6663], ["O", 0.115, 0.7874, 0.4348], ["Be", 0.5049, 0.6143, 0.2008], ["O", 0.0261, 0.1149, 0.8797], ["Al", 0.8972, 0.5939, 0.1739], ["Al", 0.25, 0.205, 0.1786], ["O", 0.8409, 0.32, 0.8269], ["O", 0.8727, 0.7265, 0.8534], ["Be", 0.4344, 0.3866, 0.0969], ["Al", 0.5913, 0.8255, 0.6814], ["O", 0.3886, 0.1042, 0.1863], ["O", 0.4248, 0.0881, 0.7206], ["Al", 0.9329, 0.2602, 0.4235], ["Al", 0.7494, 0.245, 0.6013], ["Al", 0.279, 0.5156, 0.5596], ["O", 0.5264, 0.4848, 0.1664], ["N", 0.9473, 0.7351, 0.1119], ["O", 0.1631, 0.1012, 0.0641], ["O", 0.0449, 0.3384, 0.9291], ["O", 0.6869, 0.102, 0.8394], ["O", 0.236, 0.9986, 0.3511]]}, "structure_after_r2scan": {"lattice_angstrom": [[11.26, 0.028, -0.056], [0.028, 11.478, -0.11], [-0.056, -0.11, 11.074]], "sites_fractional": [["O", 0.7097, 0.332, 0.23], ["Be", 0.3613, 0.1053, 0.6014], ["N", 0.0124, 0.1194, 0.4369], ["Al", 0.1225, 0.0045, 0.9458], ["Al", 0.5064, 0.1391, 0.0824], ["Al", 0.187, 0.0072, 0.6869], ["Al", 0.0436, 0.4415, 0.6391], ["O", 0.9327, 0.4645, 0.0835], ["O", 0.4109, 0.0822, 0.4781], ["O", 0.0146, 0.9235, 0.255], ["Al", 0.4535, 0.7675, 0.8873], ["Al", 0.5597, 0.1266, 0.4695], ["Al", 0.8285, 0.2355, 0.1982], ["Al", 0.3669, 0.8181, 0.1369], ["O", 0.9692, 0.3864, 0.5048], ["O", 0.5507, 0.3153, 0.8116], ["Al", 0.7949, 0.8294, 0.5502], ["O", 0.7134, 0.7046, 0.6528], ["Al", 0.7687, 0.5359, 0.6234], ["O", 0.7627, 0.5829, 0.2349], ["O", 0.2352, 0.9963, 0.8372], ["Al", 0.0434, 0.2045, 0.0237], ["Al", 0.6925, 0.3925, 0.8183], ["Be", 0.7343, 0.0571, 0.7065], ["Al", 0.5449, 0.1586, 0.7985], ["Al", 0.9163, 0.8254, 0.9731], ["Al", 0.9113, 0.0044, 0.3402], ["Al", 0.9458, 0.0491, 0.5706], ["O", 0.441, 0.8608, 0.7533], ["O", 0.9332, 0.7682, 0.5977], ["O", 0.7747, 0.2667, 0.4519], ["O", 0.8299, 0.5711, 0.4735], ["Al", 0.6634, 0.3538, 0.3793], ["O", 0.5542, 0.6805, 0.3093], ["O", 0.1232, 0.5271, 0.525], ["O", 0.0126, 0.5377, 0.283], ["O", 0.3883, 0.4482, 0.9707], ["Al", 0.1774, 0.119, 0.4364], ["O", 0.6208, 0.4942, 0.4492], ["N", 0.3528, 0.6545, 0.8585], ["N", 0.5821, 0.0036, 0.357], ["O", 0.4017, 0.8795, 0.9895], ["Al", 0.9795, 0.5282, 0.4372], ["Al", 0.4035, 0.015, 0.3248], ["Al", 0.9514, 0.2181, 0.782], ["Al", 0.6958, 0.0095, 0.2421], ["O", 0.7061, 0.7736, 0.4314], ["Al", 0.7669, 0.0822, 0.9826], ["O", 0.7104, 0.925, 0.6614], ["O", 0.0446, 0.9616, 0.651], ["O", 0.6271, 0.1492, 0.6193], ["O", 0.2125, 0.8144, 0.1726], ["O", 0.7052, 0.3882, 0.6428], ["O", 0.4067, 0.4424, 0.655], ["O", 0.5027, 0.8129, 0.5412], ["Al", 0.8742, 0.3622, 0.9745], ["O", 0.12, 0.2965, 0.139], ["Al", 0.7257, 0.6845, 0.8148], ["Al", 0.4076, 0.3878, 0.8175], ["Al", 0.3253, 0.5872, 0.0006], ["O", 0.8129, 0.1107, 0.2803], ["O", 0.5313, 0.2871, 0.0709], ["O", 0.9251, 0.5393, 0.6886], ["O", 0.6509, 0.0729, 0.1014], ["O", 0.2434, 0.8836, 0.6111], ["O", 0.2244, 0.1216, 0.5934], ["Al", 0.0291, 0.4058, 0.1956], ["O", 0.414, 0.6732, 0.1081], ["O", 0.7995, 0.8979, 0.2433], ["O", 0.4705, 0.0997, 0.9334], ["O", 0.8619, 0.9522, 0.4802], ["O", 0.424, 0.8659, 0.2767], ["O", 0.7056, 0.5406, 0.7895], ["Al", 0.1558, 0.3509, 0.8216], ["O", 0.1756, 0.611, 0.0321], ["O", 0.607, 0.77, 0.8524], ["O", 0.0733, 0.8602, 0.9659], ["Al", 0.3671, 0.7986, 0.6141], ["Al", 0.5589, 0.8263, 0.3809], ["O", 0.2923, 0.2899, 0.8227], ["O", 0.9404, 0.3106, 0.2788], ["Al", 0.3908, 0.9911, 0.8553], ["O", 0.3592, 0.4544, 0.4336], ["O", 0.1084, 0.725, 0.7252], ["N", 0.5209, 0.2848, 0.4227], ["O", 0.2439, 0.2288, 0.3499], ["Be", 0.9132, 0.8423, 0.2025], ["Al", 0.9598, 0.6852, 0.7251], ["Al", 0.6341, 0.3981, 0.11], ["O", 0.8375, 0.9501, 0.979], ["Al", 0.3721, 0.3231, 0.3437], ["Al", 0.1104, 0.7415, 0.0727], ["Al", 0.2312, 0.6366, 0.7598], ["Al", 0.6974, 0.6251, 0.3716], ["O", 0.3091, 0.6567, 0.614], ["N", 0.8714, 0.2086, 0.0437], ["O", 0.7202, 0.4149, 0.9832], ["Al", 0.4968, 0.4214, 0.5219], ["Al", 0.1526, 0.8741, 0.3115], ["O", 0.06, 0.3008, 0.7018], ["O", 0.1676, 0.4917, 0.749], ["Al", 0.09, 0.8171, 0.5829], ["O", 0.3421, 0.3347, 0.1883], ["N", 0.8575, 0.14, 0.6685], ["O", 0.117, 0.7884, 0.4314], ["Be", 0.5014, 0.6132, 0.2016], ["O", 0.028, 0.112, 0.879], ["Al", 0.8984, 0.5946, 0.1704], ["Al", 0.2474, 0.2045, 0.1788], ["O", 0.8363, 0.3218, 0.822], ["O", 0.8725, 0.7277, 0.8521], ["Be", 0.43, 0.3862, 0.0954], ["Al", 0.5946, 0.8259, 0.6831], ["O", 0.3903, 0.1066, 0.1884], ["O", 0.4262, 0.0833, 0.7207], ["Al", 0.9342, 0.2596, 0.4257], ["Al", 0.7507, 0.2454, 0.6068], ["Al", 0.2802, 0.5172, 0.5542], ["O", 0.521, 0.4846, 0.1676], ["N", 0.9477, 0.7345, 0.1105], ["O", 0.1609, 0.1003, 0.0696], ["O", 0.0386, 0.3288, 0.9244], ["O", 0.6882, 0.1001, 0.8403], ["O", 0.2374, 0.9989, 0.3502]]}, "run_times": ["r²SCAN and HSE06 on the channel's crystal in our DFT code (4 atoms): 11 s on 16 vCPUs (Intel Xeon).", "melt, quench and vibrations of the glass with PET-MAD, 6 runs (124 atoms): 2,206 to 2,318 s each on 4 vCPUs (AMD EPYC).", "r²SCAN relaxation of the glass in our DFT code, 6 runs (124 atoms): 86 to 354 s each on 16 vCPUs (AMD EPYC, Intel Xeon).", "levels of the glass in our DFT code, once with HSE06 and twice with dielectric-dependent PBE0, 6 runs (124 atoms): 117 to 276 s each on 16 vCPUs (AMD EPYC, Intel Xeon).", "melt and quench of the insulator on the channel with PET-MAD, 10 runs (312 atoms): 999 to 1,919 s each on 16 vCPUs (AMD EPYC, Intel Xeon).", "r²SCAN relaxation of the stack in our DFT code, 10 runs (402 atoms): 303 to 909 s each on 16 vCPUs (AMD EPYC, Intel Xeon)."]}